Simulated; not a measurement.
{"formula": "ScTiSb", "space_group": "P4/nmm", "property": "a calculation that gave no result", "of": {"calculation": "magnetocrystalline anisotropy", "settings": {"functional": "r2SCAN", "self-consistent": false}}, "method": {"name": "magnetocrystalline anisotropy, for the crystal as relaxed in r²SCAN", "program": "dft"}, "notes": ["The remaining notes are on the crystal's structure and ground state.", "r²SCAN can give a metal moments that are too large, or that the real one lacks, and can choose the wrong order."], "caution": "The crystal's structure or ground state is in some doubt; see the notes after the results.", "structure": {"origin_choice": 2, "cell": {"a": 4.059, "c": 7.641}, "sites": [["Sc", "2c", 0.25, 0.25, 0.348], ["Ti", "2a", 0.75, 0.25, 0], ["Sb", "2c", 0.25, 0.25, 0.7343]], "relaxed_in": "r²SCAN", "starting_structure": "a calculated one from the Alexandria database"}, "ground_state": {"method": "r²SCAN", "program": "dft", "energy_above_hull_meV_per_atom": 0, "magnetic_order": "antiferromagnetic"}, "notes_on_the_results": {"notes": ["The anisotropy is not settled, since the spins' response to spin–orbit coupling could not be solved.", "The remaining notes are on the crystal's structure and ground state.", "In its magnetic order, a distortion strains the crystal by up to 0.8% and shifts atoms by up to 0.02 Å, which is averaged out in the structure that is given."]}, "run_times": {"this_calculation": ["r²SCAN single point with force-theorem magnetic anisotropy, stopped by an error (12 atoms, 192 k-points, spin-polarised): 66 s on 16 vCPUs (AMD EPYC)."]}}